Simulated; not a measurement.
{"formula": "WN", "space_group": "P-6m2", "property": "surface energy and work function", "of": {"face": "(0 0 0 1)", "termination": "half a plane of N, with W at 1.45 Å beneath it as cut"}, "method": {"name": "r²SCAN on a slab", "program": "dft", "known_error": "In our r²SCAN tests, work functions were 0.2 eV too low on average and up to 0.7 (37 faces of 16 crystals), and five elements' mean surface energies within 21% of measurement; compounds' are untested."}, "notes": ["The surface stress is rough: in our test on one face of a metal, it went from 0.8 to 1.9 N/m with the mesh and the thickness.", "The cut leaves half of one plane on each side, and a face that ends in a whole plane can have very different values.", "The cut breaks 42.6 W–N (2.19 Å) and 14.2 W–W (2.89 Å) bonds per nm², for the two new faces together.", "The slab is bare and stoichiometric. A learned potential (PET-OMat) chose its cut and starting positions, from which r²SCAN relaxed it. A reconstruction may have been missed, and no other thickness was tried.", "The values leave out spin–orbit coupling.", "The remaining notes are on the crystal's structure and ground state.", "A real form can lie above another if it is made at high pressure or temperature. DFT can also misrank two forms, as r²SCAN puts rutile above anatase, and hcp Co above bcc."], "values": {"surface_energy_J_per_m2": 0.86, "work_function_eV": 5.88, "tensile_surface_stress_averaged_over_directions_N_per_m": 1.7, "outer_atoms_move_out_from_slab_middle_A": {"N": -0.28}}, "measured": ["Measured on WN (phase not stated): work function 5 eV.", "Measured on WN (phase not stated): work function 5 eV (capacitor top electrode material)."], "structure": {"cell": {"a": 2.852, "c": 2.891}, "sites": [["W", "1a", 0, 0, 0], ["N", "1d", "1/3", "2/3", 0.5]], "relaxed_in": "r²SCAN", "starting_structure": "a calculated one from the Materials Project", "slab": {"atoms": 20, "thickness_A": 14.5, "surface_cell": {"a": 2.85, "b": 4.94, "gamma": 90.0}}}, "ground_state": {"method": "r²SCAN", "program": "dft", "energy_above_hull_meV_per_atom": 326, "magnetic_order": "none"}, "notes_on_the_results": {"notes": ["The remaining notes are on the crystal's structure and ground state.", "The crystal lies 326 meV per atom above another structure of this formula, one from OQMD in space group Pm-3m."]}, "run_times": {"this_property": ["The learned potential PET-OMat, first guess at the structure, which DFT may not use (2 atoms): 7 s on 4 vCPUs (AMD EPYC).", "The learned potential PET-OMat, screening and relaxations of candidate slabs, 3 runs (at most 112 atoms): from 27 s (1 face) to 2.0 min (12 faces) on 16 vCPUs (AMD EPYC), summing to 3.0 min.", "r²SCAN relaxation in a fixed cell, 3 runs (cell with vacuum): from 61 s (12 atoms, 169 k-points, 5 steps) to 5.3 min (20 atoms, 104 k-points, 11 steps) on 16 vCPUs (Intel Xeon), summing to 7.8 min.", "r²SCAN single point, 2 runs (cell with vacuum): 38 s (16 atoms, 361 k-points) and 49 s (20 atoms, 209 k-points) on 16 vCPUs (Intel Xeon).", "r²SCAN single point, 4 runs: from 19 s (2 atoms, 9,747 k-points) to 45 s (2 atoms, 12,635 k-points) on 4 vCPUs, summing to 2.1 min.", "Together these used 3.4 vCPU-hours.", "These runs were for 3 cuts of its faces together."]}}